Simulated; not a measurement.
{"formula": "La2Ir", "space_group": "Pnma", "property": "relaxed structure and formation energy", "method": {"name": "r²SCAN", "program": "our DFT code", "known_error": "On alloys and other crystals with few anions or none in our tests, it missed measured formation enthalpies by 0.05 eV per atom and volumes by 1.5% on average. Its competing phases and elements may have used any of our builds. Put on one zero, their energies agreed within 0.13 meV per atom in nine of ten, but about one magnetic run in fifty ended in another state."}, "notes": ["A learned potential took the relaxation's first steps, and DFT finished it. No distortion of lower symmetry was looked for, except any that an order of spins or orbitals brings, so the crystal may be unstable against one.", "The values with spin–orbit coupling rest on a further run, with no atom moved. All the others leave it out. In our tests on six compounds, our DFT code and VASP differed by 0.01 eV per atom on average in the coupling's effect on the formation energy.", "The hull is built from a list of measured and predicted phases of these elements, in the same method. Most of those were relaxed by a learned potential and then loosely by DFT, which in a few left the potential's cell as it was.", "In our tests the cohesive energies of 22 transition metals missed by 0.4 eV per atom on average, and a compound carries its elements' errors in proportion.", "The states at the Fermi level are averaged over about 0.1 eV.", "A label such as La1 counts that element's sites, in the structure's order.", "The formation energy is relative to double hcp La and fcc Ir.", "Our list of phases has no other structure of this formula, so none was compared."], "values": {"formation_energy_eV_per_atom": -0.685, "energy_above_hull_meV_per_atom": 0, "cohesive_energy_eV_per_atom": 5.68, "band_gap_eV": 0.0, "states_at_fermi_level_per_eV_per_atom": 0.72, "unenhanced_sommerfeld_coefficient_mJ_per_K2_per_mol_of_atoms": 1.71, "density_g_per_cm3": 7.7, "volume_Å3_per_atom": 33.78, "magnetic_order": "none", "formation_energy_with_spin_orbit_eV_per_atom": -0.657, "band_gap_with_spin_orbit_eV": 0.0, "states_at_fermi_level_with_spin_orbit_per_eV_per_atom": 0.77, "dimensions_of_bonding": 3, "is_polar": false, "nearest_neighbours_Å": {"La–Ir": 2.88}, "neighbours": {"La1": "3 Ir (2 at 2.88 and 1 at 2.92 Å) and 3 La (1 at 3.82 and 2 at 3.87 Å)", "La2": "3 Ir (2 at 2.88 and 1 at 2.90 Å) and 1 La at 3.82 Å", "Ir": "6 La (4 at 2.88, 1 at 2.90 and 1 at 2.92 Å) [octahedron, angles 83 to 97°]"}, "lowest_mixture_of_other_formulas": [{"formula": "La7Ir3", "space_group": "P6_3mc", "share_of_atoms": 0.556, "formation_energy_eV_per_atom": -0.635, "structure_is_from": "the Materials Project"}, {"formula": "La5Ir3", "space_group": "P4/ncc", "share_of_atoms": 0.444, "formation_energy_eV_per_atom": -0.729, "structure_is_from": "the Materials Project"}], "energy_above_that_mixture_meV_per_atom": -8}, "structure": {"cell": {"a": 13.671, "b": 4.297, "c": 6.9}, "sites": [["La", "4c", 0.0106, 0.25, 0.2321], ["La", "4c", 0.2418, 0.25, 0.9211], ["Ir", "4c", 0.3704, 0.25, 0.587]], "relaxed_in": "r²SCAN", "before_relaxation": {"source": "a calculated one from the Alexandria database", "space_group": "Pnma", "cell": {"a": 13.67, "b": 4.291, "c": 6.89}, "sites": [["La", "4c", 0.0078, 0.25, 0.2332], ["La", "4c", 0.2442, 0.25, 0.9278], ["Ir", "4c", 0.371, 0.25, 0.5907]]}}, "notes_on_the_results": {"notes": ["No lower state came from starting with parallel or opposed spins."]}, "run_times": {"relaxation_and_ground_state": ["The learned potential PET-MAD, first guess at the structure, which DFT may not use (12 atoms): 10 s on 4 vCPUs (AMD EPYC).", "Our DFT code, r²SCAN single point, 9 runs (12 atoms): from 18 s (80 k-points, light settings) to 2.5 min (80 k-points, spin-polarised, light settings) on 4 vCPUs (AMD EPYC), summing to 11 min.", "Our DFT code, r²SCAN single point, 2 runs (12 atoms): 13 s (216 k-points) and 14 s (80 k-points, spin-polarised, light settings) on 16 vCPUs (AMD EPYC).", "Our DFT code, r²SCAN relaxation (12 atoms, 96 k-points, 6 steps): 24 s on 16 vCPUs (AMD EPYC).", "Our DFT code, r²SCAN single point with band energies (12 atoms, 112 k-points, bands at 129 k-points): 21 s on 16 vCPUs (AMD EPYC).", "Our DFT code, r²SCAN single point with density of states (12 atoms, 64 k-points, 512-point k-mesh for the density of states): 17 s on 16 vCPUs (AMD EPYC).", "Our DFT code, r²SCAN+SOC single point with density of states (12 atoms, 64 k-points, 512-point k-mesh for the density of states): 63 s on 16 vCPUs (AMD EPYC).", "Together these used 84 vCPU-minutes."]}}